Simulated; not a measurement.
{"material": "amorphous Si₅₂B₂₄P₁₇Zn₇ oxide", "family": "silicate glasses and oxynitrides", "design": {"base": "Si", "second": "Zn", "second_percent": 7, "third": "P", "third_percent": 17, "fourth": "B", "fourth_percent": 24, "nitrogen": 0}, "nominal_atomic_percent": {"B": 8.29, "O": 65.46, "P": 5.87, "Si": 17.96, "Zn": 2.42}, "method": "One cell of this glass, which learned potentials quenched from the melt and DFT then relaxed. One cell's values scatter about the glass's. Springs kept the hot anions from pairing. So fast a quench leaves more disorder than a real glass has, and the composition may really crystallise or unmix. VASP then calculated the cells in r²SCAN+rVV10 at one k-point, without spin. A cell counts as relaxed if no force is over 0.15 eV/Å. A learned potential proposes how the ions follow a strain or a field, and directions in which it slides are pinned. That can leave one cell's modulus a fifth too high. The moduli are Voigt's averages, an upper bound. Neighbours are counted within 1.32 times the cation's usual distance to its three nearest anions, and their means are over the cations. The mean bond length averages each kind of bond's median. The formation energy is from the elements' crystals and molecules, whose runs had their own cutoff and k-meshes, with no correction. The electrons' responses are plain r²SCAN's. The spectrum is of independent electrons on a finer mesh, with the empty bands raised by HSE06's shift. Tauc's line is fitted where α is 30,000 to 200,000 per cm, and no gap is given where it ends well below the cells' lowest transitions. The index is at 633 nm, from ε∞ in a finite field, with that spectrum's dispersion.", "check_against_measurements": {"summary": "Against measurements on dense films and bulk glasses of oxides and oxynitrides, this method's mean error, and its root-mean-square error in a change, were: density 1% low and 5% (45 cases); Young's modulus 18% low and 21% (29 cases); index 1% high and 3% (34 cases); dielectric constant κ 3% low and 37% (76 cases); Tauc gap 13% low and 23% (31 cases, and 1 with no value). Over amorphous materials of all sorts, they were 1% high and 2% for 50 bond lengths, and 1% high and 13% for 53 coordination numbers. No formation energy or thermal conductivity was compared.", "properties": {"density": {"bar": "met", "least_change_taken_as_resolved": "12%"}, "Young's modulus": {"bar": "missed, with an error in a change of 21% (23% among films), against a bar of 11% and 64% for predicting no change", "least_change_taken_as_resolved": "26%"}, "refractive index": {"bar": "missed, with an error in a change of 4.1% among films, against a bar of 3.5% and 19% for predicting no change", "least_change_taken_as_resolved": "7%"}, "dielectric constant κ": {"bar": "missed, with an error in a change of 37% (45% among films), against a bar of 15% and 90% for predicting no change", "least_change_taken_as_resolved": "57%"}, "Tauc gap": {"bar": "missed, with an error in a change of 23%, against a bar of 9% and 39% for predicting no change", "least_change_taken_as_resolved": "26%"}, "mean bond length": {"bar": "missed, with an error in a change of 2.7% among films, against a bar of 2% and 22% for predicting no change", "least_change_taken_as_resolved": "4%"}, "mean coordination number": {"bar": "missed, with an error in a change of 13% (15% among films), against a bar of 10% and 69% for predicting no change", "least_change_taken_as_resolved": "17%"}}}, "atoms_in_the_cell": {"B": 8, "O": 65, "P": 6, "Si": 18, "Zn": 2}, "density_g_per_cm3": 2.315, "youngs_modulus_gpa": 43.111, "mean_coordination": 3.824, "mean_bond_length_angstrom": 1.577, "formation_energy_ev_per_atom": -2.668, "bulk_modulus_gpa": 21.527, "shear_modulus_gpa": 18.483, "failures": [], "structure_from_the_learned_potential": {"cubic_cell_side_angstrom": 11.172, "positions_angstrom": {"B": [[6.528, 2.313, 3.14], [3.9, 4.779, 5.9], [0.706, 6.96, 7.202], [10.157, 0.615, 5.406], [9.543, 10.52, 10.697], [7.304, 6.369, 4.231], [1.855, 5.259, 0.416], [0.078, 1.016, 10.169]], "O": [[7.908, 7.113, 3.223], [8.885, 0.485, 4.816], [10.727, 10.548, 5.873], [0.685, 2.274, 2.248], [9.581, 6.662, 9.945], [5.562, 1.903, 2.255], [8.503, 7.505, 7.804], [2.086, 8.878, 9.993], [8.956, 9.922, 0.667], [10.15, 1.661, 6.449], [6.142, 5.749, 3.872], [4.822, 9.823, 6.185], [7.593, 3.086, 2.72], [3.29, 2.285, 9.65], [5.079, 0.865, 10.927], [5.281, 8.111, 4.248], [6.903, 2.936, 7.779], [10.874, 11.057, 2.314], [1.996, 10.031, 5.022], [10.922, 1.349, 8.741], [6.96, 0.688, 6.622], [5.265, 1.266, 8.313], [4.169, 10.357, 3.629], [3.869, 5.946, 5.183], [9.852, 7.301, 1.673], [6.676, 10.379, 4.446], [10.032, 0.595, 10.844], [1.366, 0.924, 6.809], [11.145, 1.263, 4.37], [8.503, 0.798, 2.158], [0.669, 3.248, 7.388], [10.158, 7.216, 4.177], [7.273, 2.244, 0.297], [4.783, 4.307, 8.963], [10.992, 7.541, 8.078], [4.851, 3.433, 0.248], [2.715, 4.76, 10.637], [9.703, 3.098, 1.119], [6.524, 1.843, 4.416], [7.828, 6.317, 5.477], [6.171, 9.615, 8.525], [2.631, 10.424, 0.773], [1.339, 6.388, 3.412], [1.594, 9.628, 7.53], [2.025, 6.543, 0.902], [1.026, 11.093, 10.122], [2.239, 8.695, 2.775], [3.863, 6.603, 2.674], [9.137, 9.291, 3.125], [0.387, 9.199, 0.533], [2.742, 4.098, 6.138], [6.044, 7.617, 6.816], [0.317, 4.975, 5.295], [0.583, 2.215, 10.774], [3.856, 8.402, 8.11], [1.375, 5.816, 7.559], [3.468, 10.848, 8.999], [7.725, 0.824, 8.948], [0.805, 4.509, 0.895], [9.766, 5.34, 7.728], [9.555, 9.711, 9.613], [0.812, 7.434, 5.915], [6.888, 5.441, 7.884], [5.078, 4.262, 6.36], [1.966, 0.377, 3.036]], "P": [[9.721, 6.629, 8.442], [0.555, 0.96, 3.015], [1.548, 9.948, 11.064], [0.19, 1.784, 7.384], [6.765, 1.4, 7.98], [9.315, 7.729, 2.977]], "Si": [[5.267, 8.888, 7.459], [7.337, 6.687, 6.986], [2.349, 7.118, 2.385], [5.681, 2.095, 0.635], [3.858, 3.726, 10.169], [9.319, 10.584, 2.09], [2.59, 10.094, 3.511], [5.231, 9.676, 4.634], [4.22, 0.952, 9.549], [7.311, 0.578, 5.038], [2.751, 9.45, 8.642], [1.117, 10.504, 6.28], [0.132, 3.039, 0.868], [8.361, 2.312, 1.499], [0.377, 6.483, 4.672], [4.771, 6.605, 4.001], [5.865, 4.222, 7.772], [1.243, 4.533, 6.569]], "Zn": [[7.916, 9.937, 8.825], [10.236, 8.041, 11.025]]}}, "structure_relaxed_by_dft": {"cubic_cell_side_angstrom": 11.18, "positions_angstrom": {"B": [[6.529, 2.309, 3.144], [3.902, 4.78, 5.906], [0.712, 6.969, 7.205], [10.16, 0.608, 5.408], [9.55, 10.534, 10.692], [7.315, 6.376, 4.242], [1.859, 5.261, 0.416], [0.087, 1.019, 10.177]], "O": [[7.924, 7.13, 3.24], [8.891, 0.478, 4.819], [10.734, 10.543, 5.873], [0.674, 2.266, 2.248], [9.598, 6.691, 9.954], [5.557, 1.896, 2.259], [8.513, 7.516, 7.823], [2.101, 8.895, 10.002], [8.974, 9.931, 0.663], [10.156, 1.644, 6.462], [6.151, 5.761, 3.878], [4.82, 9.829, 6.191], [7.594, 3.084, 2.718], [3.288, 2.293, 9.64], [5.063, 0.86, 10.931], [5.271, 8.118, 4.26], [6.903, 2.932, 7.783], [10.88, 11.066, 2.32], [1.998, 10.042, 5.021], [10.946, 1.362, 8.751], [6.968, 0.691, 6.632], [5.277, 1.262, 8.321], [4.173, 10.375, 3.634], [3.872, 5.948, 5.186], [9.86, 7.306, 1.683], [6.683, 10.381, 4.456], [10.046, 0.597, 10.848], [1.36, 0.915, 6.818], [11.154, 1.258, 4.373], [8.508, 0.799, 2.155], [0.659, 3.24, 7.373], [10.176, 7.231, 4.178], [7.26, 2.236, 0.298], [4.795, 4.308, 8.972], [10.997, 7.554, 8.073], [4.839, 3.425, 0.251], [2.722, 4.769, 10.643], [9.706, 3.096, 1.11], [6.534, 1.838, 4.421], [7.842, 6.327, 5.489], [6.173, 9.631, 8.525], [2.621, 10.433, 0.778], [1.345, 6.4, 3.415], [1.593, 9.619, 7.532], [2.019, 6.548, 0.903], [1.03, 11.094, 10.129], [2.242, 8.704, 2.773], [3.867, 6.603, 2.675], [9.153, 9.293, 3.124], [0.395, 9.202, 0.529], [2.74, 4.101, 6.149], [6.06, 7.63, 6.822], [0.309, 4.987, 5.303], [0.599, 2.21, 10.793], [3.86, 8.401, 8.116], [1.37, 5.818, 7.564], [3.464, 10.862, 8.983], [7.727, 0.824, 8.957], [0.814, 4.504, 0.898], [9.778, 5.36, 7.753], [9.562, 9.725, 9.608], [0.831, 7.444, 5.916], [6.897, 5.445, 7.892], [5.083, 4.268, 6.37], [1.96, 0.38, 3.039]], "P": [[9.734, 6.653, 8.454], [0.55, 0.96, 3.02], [1.55, 9.953, 11.067], [0.188, 1.779, 7.389], [6.772, 1.399, 7.986], [9.326, 7.734, 2.986]], "Si": [[5.27, 8.893, 7.463], [7.351, 6.693, 6.997], [2.355, 7.125, 2.383], [5.668, 2.086, 0.637], [3.859, 3.733, 10.171], [9.323, 10.592, 2.095], [2.594, 10.105, 3.505], [5.233, 9.683, 4.637], [4.214, 0.955, 9.545], [7.317, 0.576, 5.046], [2.756, 9.455, 8.64], [1.117, 10.501, 6.282], [0.13, 3.042, 0.87], [8.359, 2.314, 1.492], [0.384, 6.495, 4.674], [4.774, 6.609, 4.004], [5.873, 4.224, 7.777], [1.238, 4.533, 6.573]], "Zn": [[7.918, 9.947, 8.83], [10.225, 8.056, 11.057]]}}, "run_times": ["melt and quench on the learned potential PET-MAD-S 1.6 (with VASP's single points, to correct its pressure), 6 runs (98 to 101 atoms): 5,895 to 13,423 s each on 4 vCPUs (AMD EPYC).", "r²SCAN+rVV10 relaxation in VASP, 6 runs (98 to 101 atoms): 655 to 2,079 s each on 16 vCPUs (AMD EPYC, Intel Xeon).", "r²SCAN response to a field in VASP, 4 runs (99 to 101 atoms): 833 to 2,782 s each on 16 vCPUs (AMD EPYC, Intel Xeon).", "r²SCAN+rVV10 force constants in VASP, 4 runs (99 to 101 atoms): 818 to 2,568 s each on 16 vCPUs (AMD EPYC, Intel Xeon).", "r²SCAN+rVV10 elastic constants in VASP, 6 runs (98 to 101 atoms): 1,675 to 3,442 s each on 16 vCPUs (AMD EPYC, Intel Xeon).", "HSE06 levels in VASP, 4 runs (99 to 101 atoms): 170 to 222 s each on 16 vCPUs (AMD EPYC, Intel Xeon).", "r²SCAN optical spectrum in VASP, 4 runs (99 to 101 atoms): 387 to 939 s each on 16 vCPUs (AMD EPYC).", "r²SCAN response to a field in VASP (again, by damped steps, as the Born charges had missed their sum rule), 3 runs (99 to 101 atoms): 1,057 to 5,117 s each on 16 vCPUs (AMD EPYC, Intel Xeon)."]}